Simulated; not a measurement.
{"formula": "Bi2O2Se", "space_group": "I4/mmm", "property": "the electronic and static permittivities, Born charges and optical vibrations at Γ", "method": {"name": "the dielectric response, starting from the crystal as relaxed in r²SCAN+D4", "program": "our DFT code", "run_in": "r²SCAN+D4", "as_run": ["Our DFT code calculated the response to a field by perturbation theory in r²SCAN, and the vibrations at Γ from displacements in r²SCAN+D4, for the relaxed crystal."], "by_quantity": ["birefringence: r²SCAN, of the electrons alone, at long wavelengths; in size", "electronic permittivity: r²SCAN", "refractive index: r²SCAN, of the electrons alone, at long wavelengths"], "in_general": "Perturbation theory gives the electronic permittivity and, except in most magnets, the Born charges. Where it can't take the ground state's functional, another stands in. Harmonic vibrations give the ions' part. Against measurements, r²SCAN's electronic permittivity was typically 5% off (HSE06's 2%), at worst 31% high or 66% low, and the top frequency 3%. Across 120 crystals, r²SCAN's static permittivity was typically 4% off below 20, and 21% above. Our DFT code gives the electrons' response and force constants. A repeat uses VASP. Our own scripts take slopes where runs give only forces or Berry phases, impose symmetry and sum rules, find the modes, and apply Gonze and Lee's formulas."}, "notes": ["Our DFT code calculated the response to a field by perturbation theory in r²SCAN, and the vibrations at Γ from displacements in r²SCAN+D4, for the relaxed crystal."], "values": {"electronic_permittivity": "10.95 (in r²SCAN)", "static_permittivity": 347.3, "refractive_index": "3.308 (in r²SCAN)", "birefringence": "0.417 (in r²SCAN)", "lowest_optical_vibration_at_Γ_in_cm⁻¹": 32, "highest_vibration_at_Γ_without_the_longitudinal_shift_in_cm⁻¹": 440, "highest_vibration_at_Γ_with_the_longitudinal_shift_in_cm⁻¹": 518}, "structure": {"cell": {"a": 3.88, "c": 12.213}, "sites": [["Bi", "4e", 0, 0, 0.353], ["O", "4d", 0, 0.5, 0.25], ["Se", "2a", 0, 0, 0]], "relaxed_in": "r²SCAN+D4", "starting_structure": "a calculated one from the Materials Project"}, "notes_on_the_results": {"notes": ["Electronic permittivity ε∞, with the ions held: 11.84 in the plane of a and b and 9.15 along c, with a mean of 10.95. Well below the gap and above the vibrations, the mean gives a refractive index of 3.308, and the birefringence is 0.417, with the lower index for a field along c.", "Born charges in e, as means over directions: Bi +5.91, O −3.96, Se −3.89 (principal values −4.28, −4.28 and −3.11).", "Static permittivity, with the ions free and the cell held: 455 in the plane of a and b and 132 along c, with a mean of 347. Of the 336 that the ions add to the mean, 286 comes from the vibration at 32 cm⁻¹ (kinetic energy 79% Se and 19% Bi) and 39.0 from that at 51 cm⁻¹ (79% Se and 18% Bi). The polar vibrations' mean frequency, weighted by what each adds and taken over inverse squares, is 34 cm⁻¹.", "Optical vibrations at Γ, without the longitudinal shift, in cm⁻¹: 32* (×2), 51*, 65 (×2), 168, 263* (×2), 368, 391*, 440 (×2). Those marked * are infrared-active. The lowest one's kinetic energy is 79% Se and 19% Bi, and the highest one's 100% O. With the field that a long polar wave brings, the highest frequency in any direction is 518 cm⁻¹, and that vibration's kinetic energy is 93% O."]}, "run_times": {"this_calculation": ["Our DFT code, r²SCAN+D4 finite-difference Γ-point phonons with their ground state (5 atoms, 147 k-points): 58 s on 4 vCPUs (Intel Xeon).", "Our DFT code, r²SCAN DFPT permittivity and Born charges with their ground state (5 atoms, 147 k-points, 1,728-point k-mesh for the field's response in a reduced basis, 4,608-point k-mesh for the sum of the electric susceptibility): 5.0 min on 16 vCPUs (Intel Xeon).", "Together these used 85 vCPU-minutes."]}}